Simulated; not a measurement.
{"formula": "Na6IF12", "space_group": "R-3", "property": "orbital make-up of the electronic states", "method": {"name": "r²SCAN, with Löwdin's projections of the states", "program": "our DFT code", "known_error": "In our tests on 61 crystals, our DFT code and VASP agreed within 0.05 eV on a centre and 1 point on a share nine times in ten, but another choice of orbitals often changes a share by 10 to 60% of itself, and typically moves a centre by 0.1 eV, or by 0.3 for an early metal's d and 0.7 for a metal's p."}, "notes": ["Our DFT code projects the states on free atoms' orbitals, made orthogonal by Löwdin's method, and our own script averages over energy, so counts and shares are approximate.", "A shell's centre is the mean energy of the middle 80% of its filled states, over all its element's atoms, and its marks are the means around their 10% and 90% points. Its count includes its share of the bonds, so a formally empty shell has one too.", "What a shell has below the lowest energy that is counted, as in the 2s bands of N, O and F, is left out, so its count can be short.", "Energies are from the Fermi level, and states are counted down to −12 eV. A shell may have gaps between its marks, so its centre is a mean and needn't be a level. Weight in a distant band can pull a mark far out, and the centre too.", "Densities of states are of both spins, and are converged to about 5%, except beside narrow peaks and in dips. Those at the Fermi level are averaged over about 0.1 eV, so beside a steep edge they take in its tail.", "The rest of the states lies in shells that aren't named, such as most elements' outer s, or in no orbital, as between the atoms. Most metals' empty p shells aren't projected on, so their neighbours' counts and shares take in part of that weight.", "These states are calculated without spin–orbit coupling, which would split I 5p.", "The remaining notes are on the crystal's structure and ground state.", "Without a U, r²SCAN can turn an insulating oxide or halide with moments into a metal.", "r²SCAN can give a metal moments that are too large, or that the real one lacks, and can choose the wrong order."], "caution": "The crystal's structure or ground state is in some doubt; see the notes after the results.", "structure": {"cell": {"a": 9.977, "c": 9.764}, "sites": [["Na", "18f", 0.0013, 0.2233, 0.6155], ["I", "3a", 0, 0, 0], ["F", "18f", -0.001, 0.2202, 0.3872], ["F", "18f", 0.0033, 0.1589, 0.8851]], "relaxed_in": "r²SCAN", "starting_structure": "a calculated one from the Alexandria database"}, "values": {"filled_shells": {"I 5p": {"electrons_per_atom": 1.6, "centre_eV": -8.07, "lower_mark_eV": -8.2, "upper_mark_eV": -7.7}, "F 2p": {"electrons_per_atom": 5.6, "centre_eV": -2.31, "lower_mark_eV": -5.8, "upper_mark_eV": -0.2}}, "states_at_the_fermi_level_per_eV_per_atom": 0.28, "mean_states_per_eV_per_atom_in_ranges_from_the_fermi_level": {"−1.5 to 0 eV": 1.3, "−0.3 to 0 eV": 1.92, "0 to 0.3 eV": 0.17, "0 to 1.5 eV": 0.035}, "shares_at_the_fermi_level_percent": {"F 2p": 96, "the rest": 4}, "states_at_the_fermi_level_per_eV_per_atom_of_its_element": {"I 5p": 0.0, "F 2p": 0.42}}, "ground_state": {"method": "r²SCAN", "program": "our DFT code", "energy_above_hull_meV_per_atom": 108, "magnetic_order": "ferromagnetic", "kind_of_order_is_decided_in_this_method": false}, "notes_on_the_results": {"notes": ["Within 1.5 eV of the Fermi level the density of states, per eV and atom and averaged over about 0.1 eV, is highest (2.95) at −0.35 eV. It stays above half of that from −0.62 to −0.08 eV. Within 1.5 eV of the Fermi level it is lowest (0.000) at the upper end of that range.", "The remaining notes are on the crystal's structure and ground state.", "The magnetic order is undecided, since a rougher run with opposed spins, which are slight within the atomic spheres, ended near or below parallel spins and wasn't followed up.", "The ground state's Fermi level lies about 0.1 eV below a gap of about 4.3 eV, with 1 hole between them for every 19 atoms."]}, "run_times": {"this_property": ["Our DFT code, r²SCAN single point with density of states (19 atoms, 6×6×6 k-mesh, 10×10×10 k-mesh for the density of states, spin-polarised): 2.1 min on 16 vCPUs (Intel Xeon)."]}}